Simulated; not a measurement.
{"material": "amorphous Ba₀.₉Lu₀.₁O₁.₀₅ on 4H-SiC", "family": "amorphous insulators on GaN and silicon carbide", "design": {"channel": "4H-SiC", "host": "Ba", "guest": "Lu", "share": 0.1, "nitrogen": 0}, "what": "band alignment of amorphous Ba₀.₉Lu₀.₁O₁.₀₅ on 4H-SiC(0001)", "method": "The line-up is the mean of 10 stacks in r²SCAN, and the insulator's edges are the median of 6 vibrating cells in dielectric-dependent PBE0. All were quenched with the learned potential PET-MAD. The channel's edges are HSE06's, with spin–orbit coupling. The code is our DFT code, but for the channel's lattice and spin–orbit shift and the permittivity, which are VASP's. The interfaces are abrupt, with no interlayer. A stack has a gap if r²SCAN gives it over 0.3 eV at its one k-point. The others are averaged in, and the barriers are unsound if they are the majority. The optical permittivity is from r²SCAN in VASP.", "check_against_measurements": {"summary": "Barriers for holes were compared with 18 photoemission values from three groups, mostly of simple oxides on GaN. A change of insulator within one group's values was 0.63 eV off, against 1.03 eV for predicting no change, but among the metal oxides alone it was hardly better than predicting no change. Barriers for electrons failed the same check (1.6 eV off, no better than no change), and oxynitrides, the interface's own dipole and the other properties are unchecked.", "properties": {"barrier for holes": {"bar": "missed, with an error in a change of 0.63 eV, where 0.5 was allowed and predicting no change gives 1.03", "least_change_taken_as_resolved": "0.65 eV"}}, "failed": {"barrier for electrons": "an error in a change of 1.63 eV, against a bar of 0.50 and 1.60 for predicting no change"}}, "known_limit": "Against 12 measured cases on GaN and SiC, ten of this method's conduction edges were within about 0.8 eV, as often high as low. MgO's was about 3 eV too low, and that of an oxide of Al and Ti 1.5 eV too high. So a change in the barrier for electrons between insulators was no better than predicting none.", "caveats": ["By our own rule, a cell is partly crystallised if its cations' strongest Bragg peak is over half a perfect crystal's. Glassy ones have 0.15 to 0.4 of it, and some lie between.", "The hybrid's gaps of these glasses can miss those of real films by about 2 eV either way. Silica's is 9.9 eV against a measured 8.9 (Afanas'ev and Stesmans, 2000), and MgO's barriers on GaN are 2.3 eV for holes and 0.1 for electrons, against a measured 1.2 and 2.8 (Supardan and colleagues, 2019)."], "percent_of_stacks_with_a_gap": 80.0, "channel_gap_ev": 3.137, "values": {"electron_barrier_ev": -0.508, "hole_barrier_ev": 1.059, "insulator_gap_ev": 3.688}, "standard_errors_of_sampling": {"electron_barrier_ev": 0.198, "hole_barrier_ev": 0.158, "insulator_gap_ev": 0.091}, "partly_crystallised_but_counted_with_the_rest": {"stacks": "1 of 10", "cells_of_the_glass": "1 of 6"}, "definitions": "The barrier for holes is the channel's valence edge less the insulator's, and that for electrons is the insulator's conduction edge less the channel's. By our own rule, the glass's valence edge passes over one filled level for every 20 anions, which in oxides usually puts it 0.2 to 0.7 eV under the highest, and with nitrogen can put it further. Its conduction edge passes over up to as many empty levels that are spread over fewer than ten atoms.", "run_times": ["r²SCAN and HSE06 on the channel's crystal in our DFT code (8 atoms): 8 s on 16 vCPUs (Intel Xeon).", "melt, quench and vibrations of the glass with PET-MAD, 6 runs (90 atoms): 1,309 to 1,604 s each on 4 vCPUs (AMD EPYC).", "r²SCAN relaxation of the glass in our DFT code, 6 runs (90 atoms): 301 to 1,963 s each on 16 vCPUs (AMD EPYC, Intel Xeon).", "levels of the glass in our DFT code, once with HSE06 and twice with dielectric-dependent PBE0, 6 runs (90 atoms): 269 to 871 s each on 16 vCPUs (AMD EPYC, Intel Xeon).", "melt and quench of the insulator on the channel with PET-MAD, 10 runs (264 atoms): 1,181 to 5,324 s each on 16 vCPUs (AMD EPYC).", "r²SCAN relaxation of the stack in our DFT code, 10 runs (360 atoms): 387 to 1,243 s each on 16 vCPUs (AMD EPYC, Intel Xeon)."]}